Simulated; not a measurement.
{"series": "Exchange of X in YX3 with H2O, in the gas", "what_changes": "the ligand X", "about": "These values are gathered from the members' own records, and the series may have further members that aren't given here. A pair of members is compared in the methods that have both. The methods disagree on it if two put it in opposite orders, each by more than any stated margin, and it's otherwise too close to tell if one is within that margin. Signs are counted likewise. A percentage is null where the mean size is within the margin. Agreement between methods doesn't show that they're right.", "quantities": [{"quantity": "the reaction's enthalpy at 298 K, in kJ/mol", "methods_and_checks": ["Single points, in Gaussian bases, on PBE0-D3(BJ) structures, with shared vibrational and spin–orbit terms. CCSD(T) is in a triple-zeta basis, with MP2's correction to quadruple zeta. A member may never have been made. The check that follows covers only the members that are marked as within it. On 30 measured exchange enthalpies (nearly all the mean, per ligand, of replacing all of a centre's halides, methyls or hydrides with HF or water), ωB97M-V is off by a mean of 5 kJ/mol (11%), and passes the marks that were set beforehand."], "members": [{"member": "YCp3 (X = Cp)", "ωB97M-V": 24.3, "PBE0-D3(BJ)": 25.2, "r²SCAN-D4": 19.3, "ωB97M(2)": 27.2, "CCSD(T)": 25.0}, {"member": "Y(MeCp)3 (X = MeCp, methylcyclopentadienyl)", "ωB97M-V": 17.6, "PBE0-D3(BJ)": 19.1, "r²SCAN-D4": 10.2, "ωB97M(2)": 20.4, "CCSD(T)": 18.8}, {"member": "Y(EtCp)3 (X = EtCp, ethylcyclopentadienyl)", "ωB97M-V": 17.2, "PBE0-D3(BJ)": 18.0, "r²SCAN-D4": 9.1, "ωB97M(2)": 21.2}, {"member": "YH3 (X = H)", "ωB97M-V": -188.2, "PBE0-D3(BJ)": -182.3, "r²SCAN-D4": -194.0, "ωB97M(2)": -192.4, "CCSD(T)": -190.1}, {"member": "YMe3 (X = Me)", "ωB97M-V": -201.7, "PBE0-D3(BJ)": -192.8, "r²SCAN-D4": -199.6, "ωB97M(2)": -205.6, "CCSD(T)": -201.4}, {"member": "YF3 (X = F)", "ωB97M-V": 53.6, "PBE0-D3(BJ)": 54.4, "r²SCAN-D4": 57.6, "ωB97M(2)": 53.1, "CCSD(T)": 49.0}, {"member": "YCl3 (X = Cl)", "ωB97M-V": 34.5, "PBE0-D3(BJ)": 40.5, "r²SCAN-D4": 38.1, "ωB97M(2)": 34.6, "CCSD(T)": 35.7}, {"member": "YBr3 (X = Br)", "ωB97M-V": 34.0, "PBE0-D3(BJ)": 42.4, "r²SCAN-D4": 38.5, "ωB97M(2)": 38.1, "CCSD(T)": 38.6}, {"member": "YI3 (X = I)", "ωB97M-V": 18.8, "PBE0-D3(BJ)": 30.4, "r²SCAN-D4": 24.4, "ωB97M(2)": 26.0, "CCSD(T)": 27.6}, {"member": "Y(NMe2)3 (X = NMe2, dimethylamido)", "ωB97M-V": -80.1, "PBE0-D3(BJ)": -72.0, "r²SCAN-D4": -75.2, "ωB97M(2)": -78.3, "CCSD(T)": -73.2}, {"member": "Y(NEtMe)3 (X = NEtMe, ethylmethylamido)", "ωB97M-V": -77.1, "PBE0-D3(BJ)": -69.6, "r²SCAN-D4": -70.8, "ωB97M(2)": -76.0, "CCSD(T)": -70.8}, {"member": "Y(NEt2)3 (X = NEt2, diethylamido)", "ωB97M-V": -67.4, "PBE0-D3(BJ)": -61.7, "r²SCAN-D4": -65.4, "ωB97M(2)": -67.6, "CCSD(T)": -62.0}, {"member": "Y(OMe)3 (X = OMe, methoxo)", "ωB97M-V": 3.9, "PBE0-D3(BJ)": 6.6, "r²SCAN-D4": 6.2, "ωB97M(2)": 5.2, "CCSD(T)": 6.5}, {"member": "Y(OEt)3 (X = OEt, ethoxo)", "ωB97M-V": 4.4, "PBE0-D3(BJ)": 7.4, "r²SCAN-D4": 6.5, "ωB97M(2)": 6.2, "CCSD(T)": 8.3}, {"member": "Y(OiPr)3 (X = OiPr, isopropoxo)", "ωB97M-V": 5.1, "PBE0-D3(BJ)": 7.8, "r²SCAN-D4": 6.6, "ωB97M(2)": 7.3, "CCSD(T)": 10.1}, {"member": "Y(OtBu)3 (X = OtBu, tert-butoxo)", "ωB97M-V": 6.4, "PBE0-D3(BJ)": 9.0, "r²SCAN-D4": 7.2, "ωB97M(2)": 9.1, "CCSD(T)": 12.1}, {"member": "Y(acac)3 (X = acac, acetylacetonato)", "ωB97M-V": 93.3, "PBE0-D3(BJ)": 85.4, "r²SCAN-D4": 86.7, "ωB97M(2)": 94.1}, {"member": "Y(hfac)3 (X = hfac, hexafluoroacetylacetonato)", "ωB97M-V": 108.1, "PBE0-D3(BJ)": 101.2, "r²SCAN-D4": 103.1, "ωB97M(2)": 108.9}, {"member": "Y(Me-amd)3 (X = Me-amd, N,N'-dimethylacetamidinato)", "ωB97M-V": 16.3, "PBE0-D3(BJ)": 16.2, "r²SCAN-D4": 13.8, "ωB97M(2)": 18.5}, {"member": "Y(iPr-fmd)3 (X = iPr-fmd, N,N'-diisopropylformamidinato)", "ωB97M-V": 46.5, "PBE0-D3(BJ)": 42.6, "r²SCAN-D4": 35.8, "ωB97M(2)": 46.5}, {"member": "Y(iPr-amd)3 (X = iPr-amd, N,N'-diisopropylacetamidinato)", "ωB97M-V": 56.7, "PBE0-D3(BJ)": 47.4, "r²SCAN-D4": 43.9, "ωB97M(2)": 55.0}, {"member": "Y(dmap)3 (X = dmap, 1-dimethylamino-2-propoxo)", "ωB97M-V": 47.1, "PBE0-D3(BJ)": 42.2, "r²SCAN-D4": 42.9, "ωB97M(2)": 46.8}], "agreement": {"margin": 4.0, "all methods": {"on_each_member's_sign": {"agree": 21, "disagree": 0, "too_close_to_tell": 1}, "on_each_pair's_order": {"agree": 201, "disagree": 1, "too_close_to_tell": 29}}, "PBE0-D3(BJ) against ωB97M-V": {"on_each_member's_sign": {"agree": 21, "disagree": 0, "too_close_to_tell": 1}, "on_each_pair's_order": {"agree": 210, "disagree": 1, "too_close_to_tell": 20}, "mean_difference": 2.0, "mean_absolute_difference_as_percent_of_the_mean_size": 9.2, "mean_absolute_difference_in_changes_between_members_as_percent_of_their_mean_size": 8.2}, "r²SCAN-D4 against ωB97M-V": {"on_each_member's_sign": {"agree": 21, "disagree": 0, "too_close_to_tell": 1}, "on_each_pair's_order": {"agree": 203, "disagree": 1, "too_close_to_tell": 27}, "mean_difference": -1.29, "mean_absolute_difference_as_percent_of_the_mean_size": 9.0, "mean_absolute_difference_in_changes_between_members_as_percent_of_their_mean_size": 8.1}, "ωB97M(2) against ωB97M-V": {"on_each_member's_sign": {"agree": 21, "disagree": 0, "too_close_to_tell": 1}, "on_each_pair's_order": {"agree": 214, "disagree": 0, "too_close_to_tell": 17}, "mean_difference": 1.14, "mean_absolute_difference_as_percent_of_the_mean_size": 3.9, "mean_absolute_difference_in_changes_between_members_as_percent_of_their_mean_size": 3.5}, "CCSD(T) against ωB97M-V": {"on_each_member's_sign": {"agree": 14, "disagree": 0, "too_close_to_tell": 1}, "on_each_pair's_order": {"agree": 95, "disagree": 0, "too_close_to_tell": 10}, "mean_difference": 3.07, "mean_absolute_difference_as_percent_of_the_mean_size": 7.2, "mean_absolute_difference_in_changes_between_members_as_percent_of_their_mean_size": 5.0}}}, {"quantity": "the saddle point's enthalpy over the separate reactants at 298 K, in kJ/mol", "methods_and_checks": ["Single points, in Gaussian bases, on PBE0-D3(BJ) structures, with shared vibrational and spin–orbit terms. CCSD(T) is in a triple-zeta basis, with MP2's correction to quadruple zeta. A member may never have been made. The check that follows covers only the members that are marked as within it. A check on 9 measured activation energies (of β-hydride elimination from alkyls of B, Al and Ga, and of the decay of SiH4, Si2H6 and GeH4) missed its marks, as only 5 gave a saddle in PBE0. With ωB97M-V added for such saddles, 9 of the same cases give one, and ωB97M-V is off by a mean of 10 kJ/mol (6.3%), and most on Si2H6, whose saddle lies under its products. Its changes between like molecules are 83% off, and too few are clear for a verdict. Any complex of the two reactants isn't calculated here. Where a Lewis acid meets a base such as NH3 or H2O, the barrier from their complex can be higher by 100 kJ/mol or more."], "members": [{"member": "YCp3 (X = Cp)", "note": "In enthalpy the saddle lies below the separate products, so parting those takes more than this barrier.", "ωB97M-V": 15.5, "PBE0-D3(BJ)": 5.9, "r²SCAN-D4": -6.8, "ωB97M(2)": 18.4, "CCSD(T)": 18.1}, {"member": "Y(MeCp)3 (X = MeCp, methylcyclopentadienyl)", "note": "In enthalpy the saddle lies below the separate products, so parting those takes more than this barrier.", "ωB97M-V": 10.3, "PBE0-D3(BJ)": 1.3, "r²SCAN-D4": -13.6, "ωB97M(2)": 13.3}, {"member": "Y(EtCp)3 (X = EtCp, ethylcyclopentadienyl)", "note": "In enthalpy the saddle lies below the separate products, so parting those takes more than this barrier.", "ωB97M-V": 6.3, "PBE0-D3(BJ)": -2.0, "r²SCAN-D4": -16.5, "ωB97M(2)": 10.3}, {"member": "YH3 (X = H)", "note": "The saddle lies below the separate reactants, which first bind to each other.", "ωB97M-V": -108.7, "PBE0-D3(BJ)": -116.2, "r²SCAN-D4": -124.9, "ωB97M(2)": -110.4, "CCSD(T)": -108.7}, {"member": "YMe3 (X = Me)", "note": "The saddle lies below the separate reactants, which first bind to each other.", "ωB97M-V": -95.8, "PBE0-D3(BJ)": -98.4, "r²SCAN-D4": -103.4, "ωB97M(2)": -96.1, "CCSD(T)": -96.0}, {"member": "YI3 (X = I)", "note": "The saddle lies below the separate reactants, which first bind to each other. In enthalpy the saddle lies below the separate products, so parting those takes more than this barrier.", "ωB97M-V": -25.5, "PBE0-D3(BJ)": -17.5, "r²SCAN-D4": -24.3, "ωB97M(2)": -20.8, "CCSD(T)": -21.8}, {"member": "Y(NEtMe)3 (X = NEtMe, ethylmethylamido)", "note": "PBE0-D3(BJ) gave no saddle here that could be followed down to both sides, so for this barrier the structures and vibrations of the saddle and the reactants are ωB97M-V's. The saddle lies below the separate reactants, which first bind to each other. In enthalpy the saddle lies below the separate products, so parting those takes more than this barrier.", "ωB97M-V": -89.1, "PBE0-D3(BJ)": -90.2, "r²SCAN-D4": -92.0, "ωB97M(2)": -88.7, "CCSD(T)": -89.8}, {"member": "Y(OMe)3 (X = OMe, methoxo)", "note": "The saddle lies below the separate reactants, which first bind to each other. In enthalpy the saddle lies below the separate products, so parting those takes more than this barrier.", "ωB97M-V": -75.6, "PBE0-D3(BJ)": -79.2, "r²SCAN-D4": -83.9, "ωB97M(2)": -75.0, "CCSD(T)": -77.4}, {"member": "Y(OEt)3 (X = OEt, ethoxo)", "note": "The saddle lies below the separate reactants, which first bind to each other. In enthalpy the saddle lies below the separate products, so parting those takes more than this barrier.", "ωB97M-V": -77.3, "PBE0-D3(BJ)": -81.2, "r²SCAN-D4": -85.5, "ωB97M(2)": -76.3, "CCSD(T)": -78.8}, {"member": "Y(OiPr)3 (X = OiPr, isopropoxo)", "note": "The saddle lies below the separate reactants, which first bind to each other. In enthalpy the saddle lies below the separate products, so parting those takes more than this barrier.", "ωB97M-V": -80.8, "PBE0-D3(BJ)": -84.8, "r²SCAN-D4": -88.8, "ωB97M(2)": -79.2, "CCSD(T)": -81.4}, {"member": "Y(OtBu)3 (X = OtBu, tert-butoxo)", "note": "The saddle lies below the separate reactants, which first bind to each other. In enthalpy the saddle lies below the separate products, so parting those takes more than this barrier.", "ωB97M-V": -81.6, "PBE0-D3(BJ)": -85.2, "r²SCAN-D4": -89.3, "ωB97M(2)": -79.5}, {"member": "Y(Me-amd)3 (X = Me-amd, N,N'-dimethylacetamidinato)", "note": "The saddle lies below the separate reactants, which first bind to each other. In enthalpy the saddle lies below the separate products, so parting those takes more than this barrier.", "ωB97M-V": -57.8, "PBE0-D3(BJ)": -60.9, "r²SCAN-D4": -69.8, "ωB97M(2)": -55.6}, {"member": "Y(iPr-fmd)3 (X = iPr-fmd, N,N'-diisopropylformamidinato)", "note": "PBE0-D3(BJ) gave no saddle here that could be followed down to both sides, so for this barrier the structures and vibrations of the saddle and the reactants are ωB97M-V's. The saddle lies below the separate reactants, which first bind to each other. In enthalpy the saddle lies below the separate products, so parting those takes more than this barrier.", "ωB97M-V": -41.8, "PBE0-D3(BJ)": -43.8, "r²SCAN-D4": -54.2, "ωB97M(2)": -38.0}, {"member": "Y(iPr-amd)3 (X = iPr-amd, N,N'-diisopropylacetamidinato)", "note": "The saddle lies below the separate reactants, which first bind to each other. In enthalpy the saddle lies below the separate products, so parting those takes more than this barrier.", "ωB97M-V": -48.6, "PBE0-D3(BJ)": -50.3, "r²SCAN-D4": -59.8, "ωB97M(2)": -45.6}, {"member": "Y(dmap)3 (X = dmap, 1-dimethylamino-2-propoxo)", "note": "The saddle lies below the separate reactants, which first bind to each other. In enthalpy the saddle lies below the separate products, so parting those takes more than this barrier.", "ωB97M-V": -58.9, "PBE0-D3(BJ)": -55.8, "r²SCAN-D4": -62.8, "ωB97M(2)": -55.4}], "agreement": {"margin": 4.0, "all methods": {"on_each_member's_sign": {"agree": 12, "disagree": 3}, "on_each_pair's_order": {"agree": 95, "disagree": 0, "too_close_to_tell": 10}}, "PBE0-D3(BJ) against ωB97M-V": {"on_each_member's_sign": {"agree": 13, "disagree": 0, "too_close_to_tell": 2}, "on_each_pair's_order": {"agree": 99, "disagree": 0, "too_close_to_tell": 6}, "mean_difference": -3.26, "mean_absolute_difference_as_percent_of_the_mean_size": 8.1, "mean_absolute_difference_in_changes_between_members_as_percent_of_their_mean_size": 11.0}, "r²SCAN-D4 against ωB97M-V": {"on_each_member's_sign": {"agree": 12, "disagree": 3}, "on_each_pair's_order": {"agree": 96, "disagree": 0, "too_close_to_tell": 9}, "mean_difference": -11.1, "mean_absolute_difference_as_percent_of_the_mean_size": 19.3, "mean_absolute_difference_in_changes_between_members_as_percent_of_their_mean_size": 18.6}, "ωB97M(2) against ωB97M-V": {"on_each_member's_sign": {"agree": 15, "disagree": 0}, "on_each_pair's_order": {"agree": 99, "disagree": 0, "too_close_to_tell": 6}, "mean_difference": 2.05, "mean_absolute_difference_as_percent_of_the_mean_size": 4.0, "mean_absolute_difference_in_changes_between_members_as_percent_of_their_mean_size": 4.5}, "CCSD(T) against ωB97M-V": {"on_each_member's_sign": {"agree": 8, "disagree": 0}, "on_each_pair's_order": {"agree": 25, "disagree": 0, "too_close_to_tell": 3}, "mean_difference": 0.187, "mean_absolute_difference_as_percent_of_the_mean_size": 2.0, "mean_absolute_difference_in_changes_between_members_as_percent_of_their_mean_size": 4.9}}}]}